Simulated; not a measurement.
{"fragment": "O3", "formula": "O3", "covered_by": "C2H5*, 5 in the cell, or 4.9 a nm²", "face": "Ru(0001)", "about": "Part of a network of reactions for the thermal atomic layer deposition of Ru on itself. The slab was cut from the crystal at rev-vdW-DF2's lattice (a = 2.711, c = 4.276 Å), and is 6.4 Å thick, with its lowest 50% of atoms held. In rev-vdW-DF2's tests of this slab with Cl, CO and an adatom, a finer k-mesh than the energies' moved an energy of adsorption by up to 0.01 eV (0.5%), a wider cell (where the site was the same) by 0.01 eV (0.6%), and more held layers by 0.07 eV (3.3%), where the percentages are of those energies' mean size.", "method": "Plane-wave PAW DFT in our DFT code. rev-vdW-DF2 made the structures and vibrations, from starts that learned potentials proposed, and r²SCAN+rVV10, optB88-vdW and RPBE are single points on those structures. optB88-vdW is close kin to rev-vdW-DF2, so their agreement shows little. RPBE has no dispersion, so it binds large fragments too weakly, to the slab and to each other. A star marks what is adsorbed. Energies are electronic, with no zero-point energy unless they say so. PET-MAD ran with D3 dispersion. The slab is Ru64, with its lowest 32 atoms held, in a cell of 1.02 nm² by 25 Å, with a dipole correction. Its k-mesh is 2×2 shifted for structures and 3×3 shifted for energies, which are extrapolated from a Gaussian smearing of 0.2 eV. Each energy had a search for lower electronic states. rev-vdW-DF2's also tested for a magnet, and the other methods have spin only where it found one. In a bond or a structure the slab's atoms are marked (s) and the layer's (l), and z is from the slab's highest atom under the layer alone. Atoms count as bonded within 1.22 times the sum of their covalent radii plus 0.1 Å, and hollows of different stacking aren't told apart. Wavenumbers are with the slab held still, so by the reduced mass the stretch of a bond to one of its atoms is too low, by up to about half where that atom is much the lighter. The layer is held still too, so the stretch of a heavy atom's bond to one of its light atoms can be several times too low. The layer's copies are spectators, and whatever the equation names is added to them. Every structure has that same count, which stay whole on the slab but are arranged anew, and its energy is taken against the layer alone, as its own search arranged it, which needn't be the lowest way. What is added can squeeze the spectators into the rest of a small cell, which can cost more than on a wide face at this coverage. Only a metal atom that is added, bare or in a complex, may bond to spectators, and not if one of its ligands is their like. Any other bond to one counts as another species, and so as another step. Whether such a layer would form, or last at a process's temperature, isn't tested here.", "the_layer_alone_in_rev-vdW-DF2": {"copies_by_their_bonds": {"C to 3 Ru; H to 1 Ru": 2, "C to 2 Ru": 1, "C to 3 Ru; H to 1 Ru (×2)": 1, "C to 1 Ru": 1}}, "known_errors": ["Against 9 binding energies of H, O and small molecules on Ru, Rh and Ir, derived from measurements, the mean absolute error was 0.33 eV (29% of the mean size) in rev-vdW-DF2, 0.49 (43%) in r²SCAN+rVV10, 0.33 (29%) in optB88-vdW and 0.29 (25%) in RPBE. In rev-vdW-DF2, all of them were too strong. RPBE's error is mostly that of NH₃ and two alkanes, which it binds too weakly or not at all. In rev-vdW-DF2, 7 differences between them of over 0.2 eV (0.61 on average) were 25% off, and 100% had the right sign. So rev-vdW-DF2 missed our pass mark (0.2 eV and 25%, with differences under 50% off and 85% right in sign). Trends between faces are barely tested. No measured case had a halogen, a precursor or a large ligand, or was on Mo or a compound.", "That check is of clean faces. Among spectators only two values were checked, water's binding among O on Ru and CO's barrier to burning among O on Rh (with 0.44 of a layer, against the measured 0.5), and the mean absolute error was 0.18 eV (20% of the mean size) in rev-vdW-DF2, 0.33 (37%) in r²SCAN+rVV10, 0.18 (21%) in optB88-vdW and 0.27 (30%) in RPBE. These are too few for a pass.", "A lower arrangement may exist. A fragment that is no step's reactant has seldom had such a start.", "Of 161 random states and tops on covered faces, a search twice as long from another seed found one lower by over 0.1 eV for 29 (18%), by 1.12 eV at most, and only a higher one for 25. It found one for 1 of the 2 that had none.", "In 14 random cases with no spin in the narrower cells, VASP's r²SCAN+rVV10 gave the saddles' heights over their two ends within 0.008 eV of this program's on average (1.0% of their mean size), and 0.04 eV at worst."], "search": "The learned potential PET-MAD relaxed 56 starts, and then 48 changes to the lowest. The starts brought the free molecule down onto the layer or into a hole in it, so a lower form may lie behind a barrier. Some were set aside, as it broke up (48 starts). Another learned potential relaxed the lowest again. DFT relaxed 7 of the proposed structures.", "reaction": "O3(g) → O3*", "its_energy_eV": {"covered": {"rev-vdW-DF2": -1.09, "r²SCAN+rVV10": -1.26, "optB88-vdW": -1.14, "RPBE": -0.41, "range": "0.85 eV, 87% of their mean size (0.17 eV without RPBE)", "signs": "agree"}}, "in_rev-vdW-DF2": {"bonded": "it lies clear of the slab", "bonds_to_the_slab_Å": "none, and the nearest contact is 3.62 Å", "own_bonds_Å": {"O1–O2": 1.35, "O2–O3": 1.33}, "bader_charge_e": -0.66, "bader_charges_e": {"O1": -0.38, "O2": 0.07, "O3": -0.35}, "work_function_eV": {"the_layer_alone": 3.69, "with_it": 4.72}, "moment_of_the_cell_μB": 0.71, "wavenumbers_cm-1": "28 60 89 106 113 143 608 819 971", "to_the_nearest_spectators_Å": ["O1–H(l) 1.99", "O3–H(l) 2.32", "O1–H(l) 2.89"], "structure_Å": "O1 0.00 0.00 3.47; O2 -0.38 1.01 4.29; O3 -0.46 2.20 3.70; H(l) -1.15 0.48 1.92; H(l) 1.03 2.26 1.92; H(l) 2.41 -1.10 2.33"}, "notes": ["On the clean face it relaxed to O2* + O*."], "doubts": ["Some of these results are doubtful; see the notes after them."], "notes_on_the_results": {"doubts": ["O3* has no bond to the surface, but a Bader charge of -0.66 e in rev-vdW-DF2. The energy of such a transfer of charge depends on the cell's area, and these functionals tend to overstate it.", "In rev-vdW-DF2 6 of 7 starts of O3* didn't stay as they were. The lowest of those became O2* + O*, 5.27 eV below the given state, which may be short-lived.", "On PET-MAD 48 of 56 starts of O3* broke up, so it may split where it reaches the slab, as most of those starts put it in a ready hole in the layer. Its state is only the lowest that stayed whole."]}, "run_times": ["a search for a fragment's layers with the learned potential PET-MAD (141 atoms): 2,943 s on 16 vCPUs (AMD EPYC).", "anneals by molecular dynamics, and relaxations with a learned potential, and not DFT (99 atoms): 108 s on one shared H100.", "relaxations with a learned potential, and not DFT, 2 runs (99 to 102 atoms): 2 to 3 s each on one shared H100.", "rev-vdW-DF2 relaxation of a slab in our DFT code, 18 runs (99 to 102 atoms): 84 to 807 s each on 16 vCPUs (AMD EPYC, Intel Xeon).", "rev-vdW-DF2 single point on a slab in our DFT code, with a search for lower electronic states, 8 runs (99 to 102 atoms): 36 to 2,060 s each on 16 vCPUs (AMD EPYC, Intel Xeon).", "a search for a fragment's poses with the learned potential PET-MAD (67 atoms): 125 s on 16 vCPUs (AMD EPYC).", "a search for a fragment's poses among spectators with the learned potential PET-MAD (102 atoms): 1,125 s on 16 vCPUs (AMD EPYC).", "r²SCAN+rVV10 single point on a slab in our DFT code, with a search for lower electronic states, 3 runs (99 atoms): 126 to 665 s each on 16 vCPUs (AMD EPYC, Intel Xeon).", "optB88-vdW single point on a slab in our DFT code, with a search for lower electronic states, 3 runs (99 atoms): 46 to 137 s each on 16 vCPUs (AMD EPYC, Intel Xeon).", "RPBE single point on a slab in our DFT code, with a search for lower electronic states, 3 runs (99 atoms): 39 to 62 s each on 16 vCPUs (AMD EPYC, Intel Xeon).", "rev-vdW-DF2 relaxation with a molecule's height held in our DFT code, with the learned potential PET-MAD choosing the steps, 2 runs (102 atoms): 173 to 264 s each on 16 vCPUs (AMD EPYC, Intel Xeon).", "r²SCAN+rVV10 single point on a slab in our DFT code, with a search for lower electronic states, 2 runs (102 atoms): 795 to 1,065 s each on 32 vCPUs (AMD EPYC, Intel Xeon).", "optB88-vdW single point on a slab in our DFT code, with a search for lower electronic states, 2 runs (102 atoms): 125 to 137 s each on 32 vCPUs (AMD EPYC).", "RPBE single point on a slab in our DFT code, with a search for lower electronic states, 2 runs (102 atoms): 107 to 173 s each on 32 vCPUs (AMD EPYC, Intel Xeon).", "rev-vdW-DF2 force constants of an adsorbate by finite differences in our DFT code (102 atoms): 1,177 s on 16 vCPUs (Intel Xeon).", "rev-vdW-DF2 single point on a slab in our DFT code, with a search for lower electronic states (102 atoms): 204 s on 32 vCPUs (AMD EPYC)."]}